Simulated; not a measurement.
{"formula": "BaZnF4", "space_group": "Cmc2_1", "property": "relaxed structure and ground state", "method": {"name": "r²SCAN", "program": "VASP 6.6.1", "in_general": "The crystal is relaxed with density functional theory in VASP, a plane-wave PAW code, using r²SCAN, a meta-GGA functional, with spin. DFT starts from a learned potential's guess (PET-MAD or PET-OMat) where that lies near the starting structure, and from the starting structure too where the guess goes far. A few collinear magnetic orders are tried wherever a moment survives, and the relaxation keeps the starting symmetry unless such an order lowers it. All this is at 0 K, for perfectly ordered crystals, without zero-point energy, spin–orbit coupling, a Hubbard U or long-range dispersion forces. VASP gives the energies, forces and stresses, and our own optimiser moves the atoms and the cell, with the stress corrected for the finite cutoff."}, "values": {"volume_Å3_per_atom": 14.83, "density_g_per_cm3": 5.2, "formation_energy_eV_per_atom": -3.415, "cohesive_energy_eV_per_atom": 4.55, "band_gap_eV": 5.44, "least_direct_gap_eV": 5.44, "magnetic_order": "none"}, "structure": {"cell": {"a": 4.213, "b": 14.517, "c": 5.819}, "sites": [["Ba", "4a", 0, 0.1466, 0], ["Zn", "4a", 0, 0.4123, 0.0377], ["F", "4a", 0, 0.078, 0.5479], ["F", "4a", 0, 0.3011, 0.2394], ["F", "4a", 0, 0.3312, 0.7669], ["F", "4a", 0, 0.4714, 0.3624]], "relaxed_in": "r²SCAN", "starting_structure": "a measured one from the Crystallography Open Database", "before_relaxation": {"space_group": "Cmc2_1", "cell": {"a": 4.204, "b": 14.573, "c": 5.848}, "sites": [["Ba", "4a", 0, 0.1474, 0], ["Zn", "4a", 0, 0.413, 0.037], ["F", "4a", 0, 0.0807, 0.5455], ["F", "4a", 0, 0.3022, 0.2374], ["F", "4a", 0, 0.3336, 0.7662], ["F", "4a", 0, 0.4712, 0.3626]]}}, "measured": ["Measured at 290 K: a = 4.204 Å, b = 14.573 Å and c = 5.848 Å (Posse et al., Acta Crystallographica B, 2009; COD 2104455). The relaxed volume is 0.7% smaller. In the measured cell, the relaxed fractional coordinates put every atom within 0.04 Å of its measured place."], "notes_on_the_results": {"notes": ["Relaxed BaZnF₄: space group Cmc2_1, 12 atoms in the primitive cell, 14.83 Å³ per atom, 5.20 g/cm³", "Neighbours: Ba has 11 F at 2.64 to 3.34 Å [2 more F at 3.92 Å]. Zn has 6 F at 1.97 to 2.11 Å [ZnF₆ octahedron, angles 78 to 97°]. F1 has 2 Zn at 2.11 Å (172° apart) and 3 Ba (1 at 2.81, 1 at 3.27 and 1 at 3.34 Å). F2 has 1 Zn at 2.00 Å and 3 Ba (1 at 2.64 and 2 at 2.70 Å). F3 has 1 Zn at 1.97 Å and 3 Ba (2 at 2.64 and 1 at 3.00 Å). F4 has 2 Zn at 1.97 and 2.07 Å (146° apart) and 2 Ba at 2.83 Å. The shortest Ba–Zn distance is 3.52 Å and Zn–Zn 3.87 Å.", "Formation energy: −3.415 eV per atom, from bcc Ba (space group Im-3m), hcp Zn (space group P6_3/mmc) and F₂ molecules.", "Magnetism: no moments survive from a start with parallel spins.", "Band gap (r²SCAN): 5.44 eV, direct, at Γ."]}, "run_times": {"this_calculation": ["VASP, r²SCAN single point, 2 runs (12 atoms): 2.8 min (36 k-points, spin-polarised, light settings) and 3.6 min (135 k-points) on 4 vCPUs (AMD EPYC).", "The learned potential PET-OMat, finite-difference Hessian to precondition DFT's relaxation (12 atoms): 11 s on 4 vCPUs (Intel Xeon).", "VASP, r²SCAN relaxation (12 atoms, 36 k-points, 3 steps): 6.2 min on 4 vCPUs (AMD EPYC).", "VASP, r²SCAN single point with band energies (12 atoms, 48 k-points, bands at 110 k-points): 12 min on 4 vCPUs (AMD EPYC).", "Together these used 1.7 vCPU-hours."]}}